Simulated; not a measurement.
{"material": "amorphous SiO₂/largely crystalline HfO₂ with an oxide layer of 50% Ac and 50% P", "family": "dipole layers between amorphous silica and largely crystalline hafnia", "design": {"dopant": "P", "codopant": "Ac", "share": 50}, "added_cations_1e14_per_cm2": {"Ac": 3.63, "P": 3.63}, "method": "Learned potentials made this structure. NEP89 quenched the two films, and PET-MAD relaxed them, and then, with every mass set to 25 u, melted the middle of the stack at 5000 K, held it at 3200 K for 4.5 ps, cooled it to 1400 K in 9 ps and then to 100 K, and relaxed it. r²SCAN at 500 eV (PAW, Γ point, dipole correction) then relaxed it for up to 12 steps, towards 0.12 eV/Å. Atoms tagged 0 stayed where the potentials put them, and those tagged 2 moved as one body. The undoped stacks' and crystalline oxides' values were calculated beforehand in the DFT code, with the same PAW files. A threshold shift is the vacuum step of a blank, which is the same stack with a layer of HfO₂, less this stack's. In trials with P alone, no chain of bonds joined the silica to the hafnia in 3 of 16 cells. The shift of such a cell is that of two separate faces with the oxide between them, and not of a bonded gate stack.", "check_against_measurements": "This method missed its check: for six elements, differences between mean shifts were 0.32 V off, where 0.25 was allowed and predicting no change gives 0.44. That supports a large change's direction, and not its size. The other quantities are unchecked. No measured shift was compared for Ac. No measured shift was compared for P.", "limits": "There is no silicon channel, gate metal or fixed charge, and the layer was put at the interface by hand. The potentials have no explicit long-range electrostatics. PET-MAD's energies favour large dipoles more than r²SCAN's do, so it probably exaggerates differences between layers. The slab's free faces can set its gap. The melt's height is fixed by an assumed volume for each oxide, which the added thickness mostly repeats.", "note": "This is one small glass. Its step scatters from glass to glass by 0.6 to 1.2 V, depending on the layer, so only the mean of many is a prediction. A state's shares are as the DFT code divides it among the atoms, and another division would give other shares.", "zero_of_the_shifts": "The blank only adds HfO₂ to HfO₂, which should shift nothing, yet its vacuum step lies 0.26 ± 0.05 V from that of the stack with no layer, for an unknown cause. So the zero of these shifts is unsure by about that much, and those from the blank were mostly more negative than the measured ones.", "threshold_shift_of_all_cells_V": {"mean": -0.328, "standard_error": 0.091, "cells": 127, "mean_from_the_stack_with_no_layer": -0.067}, "r2SCAN": {"vacuum_step_hafnia_less_silica_eV": -0.677, "slab_gap_eV": 3.776, "highest_filled_state_shares": {"O": 0.94, "Si": 0.01, "Hf": 0.03, "Ac": 0.02, "P": 0.0}, "lowest_empty_state_shares": {"O": 0.39, "Si": 0.0, "Hf": 0.61, "Ac": 0.0, "P": 0.0}, "threshold_shift_V": -0.872, "largest_force_left_eV_per_angstrom": 0.12, "dopants": {"Ac": {"effective_coordination_number": 5.56, "oxygen_bond_angstrom": 2.525, "share_of_its_oxygens_on_Si": 0.33, "share_of_its_oxygens_on_Hf": 0.48}, "P": {"effective_coordination_number": 3.91, "oxygen_bond_angstrom": 1.544, "share_of_its_oxygens_on_Si": 0.19, "share_of_its_oxygens_on_Hf": 0.38}}, "Si_O_Si_bridges": 43, "oxygens_on_one_Si": 10, "O_O_bonds": 0}, "structure_from_the_learned_potentials": {"cell_angstrom": [10.5, 10.5, 30.0], "elements": "O O Si O O O O O O O Si O O O Si Si O O Si Si O O Si Si O O Si O Si Si O Si Si Si Si Si O Si Si O Si O Si O O O O O Si O O O O O O Si O O O O O O O Si O O Si O O O O O Hf O O Hf O O O O O Hf Hf Hf O Hf O O O O Hf O O O Hf O O Hf Hf O O O O O O O Hf O O O Hf Hf Hf O O O O O O O O Hf O O O Hf Hf Hf O Hf O Hf O O Hf O O O O Hf Hf Hf O O O O Ac O Ac O O O O O O P Ac P Ac O O O O O O P O P", "tags": "010111010010110100001001011111000111000000000101000011110111110111111000211212212211112222212211112211211212211121122121221121121222211211221221111111111111111111111111", "positions_angstrom": [[8.918, 8.432, 8.287], [3.001, 0.102, 12.193], [9.775, 1.052, 7.053], [7.659, 10.06, 10.069], [9.496, 6.887, 12.614], [5.45, 0.594, 11.072], [4.837, 8.443, 7.885], [9.187, 7.395, 15.5], [6.283, 1.078, 8.501], [0.777, 1.049, 6.466], [5.46, 7.68, 13.237], [5.702, 6.305, 5.456], [0.68, 0.342, 10.922], [4.975, 6.687, 9.899], [7.134, 6.383, 6.329], [1.412, 10.34, 12.262], [3.78, 4.45, 5.202], [2.109, 9.531, 5.341], [1.842, 8.138, 6.182], [5.511, 2.351, 7.855], [9.726, 8.557, 10.665], [2.535, 3.349, 7.155], [4.111, 5.93, 5.852], [7.975, 3.863, 10.308], [6.579, 3.515, 7.632], [1.054, 8.761, 12.475], [0.529, 1.463, 9.779], [0.651, 5.302, 11.365], [9.992, 8.366, 12.227], [8.394, 8.629, 9.783], [4.159, 5.885, 7.476], [8.142, 3.76, 7.354], [2.794, 3.078, 8.724], [10.311, 3.123, 17.712], [1.377, 3.88, 11.055], [9.923, 5.333, 12.402], [8.94, 2.442, 6.754], [2.239, 0.499, 6.039], [9.228, 8.556, 6.696], [8.087, 7.658, 5.927], [5.133, 6.892, 8.319], [8.111, 5.044, 6.329], [3.501, 2.99, 5.891], [4.367, 2.756, 8.924], [4.866, 2.257, 6.381], [0.164, 2.877, 10.488], [2.849, 6.98, 5.533], [6.639, 4.785, 10.423], [3.508, 9.333, 8.214], [3.264, 0.193, 7.32], [6.653, 6.576, 7.871], [2.259, 8.384, 7.751], [7.451, 7.419, 10.31], [2.342, 4.207, 9.772], [4.922, 4.442, 14.228], [4.233, 9.981, 11.295], [0.204, 7.961, 6.239], [2.051, 3.257, 12.349], [7.44, 2.3, 10.568], [6.051, 6.434, 12.322], [4.788, 8.714, 12.133], [0.606, 0.595, 13.538], [8.663, 4.085, 8.865], [6.722, 0.866, 10.058], [3.613, 9.645, 9.817], [8.721, 4.395, 11.69], [6.318, 6.353, 10.748], [1.972, 1.722, 9.109], [4.304, 6.927, 14.153], [9.102, 10.183, 6.444], [2.8, 1.732, 5.108], [9.939, 0.973, 8.673], [10.339, 8.106, 24.465], [5.068, 7.969, 20.813], [6.766, 10.296, 19.166], [6.839, 2.858, 24.467], [1.782, 5.493, 20.998], [1.592, 4.152, 24.839], [3.339, 1.383, 23.078], [1.384, 7.988, 21.108], [10.337, 9.358, 22.881], [3.339, 2.857, 24.465], [9.306, 5.488, 15.614], [10.165, 9.318, 20.696], [1.699, 2.859, 20.925], [8.617, 6.208, 19.386], [8.589, 1.713, 24.892], [3.339, 6.634, 23.08], [6.84, 6.633, 23.079], [8.588, 9.402, 24.839], [8.589, 5.521, 23.367], [8.488, 10.397, 21.237], [10.34, 6.636, 23.076], [1.588, 1.711, 24.89], [1.804, 1.311, 19.477], [8.684, 5.099, 21.131], [5.037, 10.444, 21.195], [10.216, 3.399, 20.904], [3.339, 8.107, 24.467], [5.089, 1.711, 24.891], [10.178, 4.12, 19.041], [10.338, 1.546, 20.023], [10.338, 1.384, 23.079], [3.462, 2.367, 19.27], [0.352, 6.733, 19.261], [5.09, 6.961, 24.891], [5.15, 6.352, 19.555], [6.838, 9.357, 22.883], [10.338, 4.108, 22.885], [8.757, 1.54, 13.282], [6.901, 8.958, 20.666], [8.46, 1.104, 19.355], [6.84, 8.106, 24.466], [1.597, 10.44, 21.137], [5.362, 10.13, 15.841], [5.085, 4.152, 24.84], [8.586, 4.153, 24.841], [6.915, 7.491, 19.073], [6.839, 1.384, 23.08], [3.33, 10.318, 19.195], [8.591, 6.961, 24.892], [5.089, 0.271, 23.366], [8.74, 7.868, 20.733], [8.891, 2.294, 17.691], [3.339, 4.107, 22.882], [3.487, 3.86, 20.663], [6.813, 3.697, 20.852], [1.588, 0.272, 23.364], [5.094, 2.648, 21.084], [5.089, 5.522, 23.367], [5.088, 9.401, 24.84], [8.588, 0.272, 23.366], [6.839, 4.106, 22.884], [9.603, 9.891, 18.902], [5.078, 1.166, 19.495], [1.587, 9.402, 24.838], [8.404, 2.505, 21.034], [8.494, 5.581, 17.476], [3.339, 9.356, 22.882], [10.339, 2.857, 24.467], [3.336, 9.124, 20.787], [1.588, 5.522, 23.367], [1.588, 6.961, 24.892], [6.727, 2.377, 19.201], [2.879, 5.245, 15.347], [5.184, 5.849, 16.301], [7.589, 8.913, 16.097], [5.059, 1.586, 17.382], [1.912, 3.151, 14.698], [4.011, 4.853, 18.999], [0.076, 4.011, 16.374], [10.269, 4.736, 13.841], [9.278, 0.074, 15.279], [3.745, 1.569, 15.224], [9.155, 9.551, 13.014], [9.514, 0.363, 13.829], [6.538, 3.823, 17.121], [1.586, 6.781, 20.142], [6.818, 3.187, 13.367], [1.099, 2.121, 17.753], [5.104, 5.288, 21.272], [6.797, 5.038, 19.335], [6.594, 8.298, 14.123], [7.714, 4.48, 15.035], [6.23, 1.929, 15.281], [4.329, 5.616, 15.05], [2.954, 7.247, 19.525], [5.032, 1.098, 15.905]]}, "structure_after_r2SCAN": {"cell_angstrom": [10.5, 10.5, 30.0], "elements": "O O Si O O O O O O O Si O O O Si Si O O Si Si O O Si Si O O Si O Si Si O Si Si Si Si Si O Si Si O Si O Si O O O O O Si O O O O O O Si O O O O O O O Si O O Si O O O O O Hf O O Hf O O O O O Hf Hf Hf O Hf O O O O Hf O O O Hf O O Hf Hf O O O O O O O Hf O O O Hf Hf Hf O O O O O O O O Hf O O O Hf Hf Hf O Hf O Hf O O Hf O O O O Hf Hf Hf O O O O Ac O Ac O O O O O O P Ac P Ac O O O O O O P O P", "tags": "010111010010110100001001011111000111000000000101000011110111110111111000211212212211112222212211112211211212211121122121221121121222211211221221111111111111111111111111", "positions_angstrom": [[8.918, 8.432, 8.287], [2.961, 0.102, 12.166], [9.775, 1.052, 7.053], [7.64, 10.054, 10.044], [9.42, 6.918, 12.575], [5.427, 0.583, 11.057], [4.837, 8.443, 7.885], [9.251, 7.559, 15.38], [6.283, 1.078, 8.501], [0.777, 1.049, 6.466], [5.438, 7.685, 13.275], [5.702, 6.305, 5.456], [0.685, 0.316, 10.875], [4.948, 6.678, 9.89], [7.134, 6.383, 6.329], [1.362, 10.38, 12.272], [3.78, 4.45, 5.202], [2.109, 9.531, 5.341], [1.842, 8.138, 6.182], [5.511, 2.351, 7.855], [9.708, 8.557, 10.666], [2.535, 3.349, 7.155], [4.111, 5.93, 5.852], [7.961, 3.87, 10.293], [6.579, 3.515, 7.632], [0.988, 8.81, 12.525], [0.536, 1.471, 9.78], [0.594, 5.367, 11.221], [9.93, 8.417, 12.252], [8.38, 8.622, 9.791], [4.159, 5.885, 7.476], [8.142, 3.76, 7.354], [2.794, 3.078, 8.724], [10.008, 3.193, 17.428], [1.38, 3.953, 11.019], [9.91, 5.388, 12.306], [8.94, 2.442, 6.754], [2.239, 0.499, 6.039], [9.228, 8.556, 6.696], [8.087, 7.658, 5.927], [5.133, 6.892, 8.319], [8.111, 5.044, 6.329], [3.501, 2.99, 5.891], [4.367, 2.756, 8.924], [4.866, 2.257, 6.381], [0.196, 2.887, 10.492], [2.849, 6.98, 5.533], [6.611, 4.787, 10.427], [3.508, 9.333, 8.214], [3.264, 0.193, 7.32], [6.653, 6.576, 7.871], [2.259, 8.384, 7.751], [7.41, 7.424, 10.329], [2.339, 4.24, 9.72], [4.752, 4.582, 14.754], [4.205, 9.972, 11.307], [0.204, 7.961, 6.239], [2.112, 3.425, 12.317], [7.402, 2.315, 10.534], [5.919, 6.382, 12.332], [4.777, 8.72, 12.156], [0.506, 0.723, 13.442], [8.663, 4.085, 8.865], [6.706, 0.858, 10.062], [3.613, 9.624, 9.813], [8.709, 4.422, 11.642], [6.274, 6.358, 10.768], [1.975, 1.724, 9.094], [4.262, 7.032, 14.245], [9.102, 10.183, 6.444], [2.8, 1.732, 5.108], [9.939, 0.973, 8.673], [9.941, 8.18, 24.09], [4.67, 8.021, 20.253], [6.393, 10.397, 18.818], [6.441, 2.932, 24.092], [1.358, 5.559, 20.629], [1.194, 4.225, 24.464], [2.941, 1.457, 22.702], [1.02, 8.04, 20.828], [9.939, 9.432, 22.506], [2.941, 2.931, 24.09], [9.2, 5.66, 15.37], [9.761, 9.343, 20.334], [1.326, 2.892, 20.603], [8.224, 6.32, 19.068], [8.191, 1.786, 24.516], [2.941, 6.708, 22.704], [6.442, 6.707, 22.704], [8.189, 9.475, 24.464], [8.191, 5.595, 22.991], [8.113, 10.474, 20.874], [9.942, 6.709, 22.7], [1.19, 1.784, 24.514], [1.442, 1.363, 19.145], [8.271, 5.166, 20.786], [4.652, 10.483, 20.832], [9.842, 3.432, 20.576], [2.941, 8.181, 24.091], [4.69, 1.785, 24.516], [9.883, 4.181, 18.752], [9.961, 1.588, 19.673], [9.94, 1.458, 22.704], [3.081, 2.436, 18.913], [-0.105, 6.895, 18.984], [4.692, 7.035, 24.516], [4.733, 6.41, 18.938], [6.44, 9.43, 22.508], [9.94, 4.182, 22.51], [8.619, 1.621, 13.1], [6.495, 9.021, 20.276], [8.07, 1.202, 19.046], [6.442, 8.18, 24.091], [1.202, 10.488, 20.768], [5.272, 10.176, 15.62], [4.687, 4.226, 24.465], [8.187, 4.227, 24.466], [6.641, 7.632, 18.669], [6.441, 1.458, 22.704], [2.956, 10.385, 18.841], [8.193, 7.034, 24.516], [4.691, 0.344, 22.991], [8.325, 7.936, 20.48], [8.561, 2.414, 17.388], [2.941, 4.181, 22.506], [3.1, 3.939, 20.307], [6.406, 3.819, 20.479], [1.19, 0.345, 22.989], [4.713, 2.716, 20.726], [4.691, 5.595, 22.992], [4.69, 9.475, 24.464], [8.189, 0.346, 22.991], [6.44, 4.18, 22.508], [9.147, 9.905, 18.54], [4.706, 1.255, 19.136], [1.189, 9.476, 24.462], [8.01, 2.588, 20.7], [8.226, 5.722, 17.162], [2.941, 9.43, 22.507], [9.941, 2.931, 24.092], [2.957, 9.166, 20.404], [1.19, 5.595, 22.992], [1.19, 7.035, 24.516], [6.368, 2.479, 18.873], [2.607, 5.602, 15.462], [4.825, 6.255, 16.629], [7.594, 9.021, 16.127], [4.78, 1.682, 17.056], [1.847, 3.335, 14.719], [3.512, 4.923, 18.647], [-0.141, 4.144, 16.177], [10.336, 4.827, 13.729], [9.178, 0.262, 15.174], [3.573, 1.511, 14.878], [9.077, 9.635, 12.948], [9.397, 0.495, 13.715], [6.383, 3.89, 16.768], [1.172, 6.87, 19.812], [6.567, 3.337, 13.159], [0.758, 2.146, 17.412], [4.716, 5.371, 20.854], [6.414, 5.152, 18.944], [6.64, 8.225, 14.1], [7.62, 4.648, 14.684], [6.039, 1.98, 14.988], [4.08, 5.877, 15.307], [2.482, 7.333, 19.119], [4.855, 1.117, 15.603]]}, "run_times": ["melt and quench of 2 cells with the learned potential PET-MAD, 64 runs (168 atoms): 2,144 to 7,727 s each on 4 vCPUs (AMD EPYC, Intel Xeon).", "r²SCAN relaxation, 127 runs (168 atoms): 392 to 2,006 s each on 16 vCPUs (AMD EPYC, Intel Xeon).", "HSE06 single point, 4 runs (168 atoms): 931 to 1,715 s each on 16 vCPUs (AMD EPYC, Intel Xeon)."]}